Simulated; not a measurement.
{"material": "amorphous Si₀.₆Al₀.₄O₁.₈ on Ge", "family": "amorphous insulators on silicon, germanium and other cubic channels", "design": {"channel": "Ge", "host": "Si", "guest": "Al", "share": 0.4, "nitrogen": 0}, "what": "one periodic stack of amorphous Si₀.₆Al₀.₄O₁.₈ and Ge(001), with two interfaces", "formula": "Al20Ge88O106Si30", "method": "A stack is periodic, with two abrupt interfaces on Ge(001), and has no native oxide, interlayer, hydrogen or fixed charge. The insulator has just enough extra anions to take the electrons of the faces' cut bonds. The insulator was melted and quenched between the faces by the learned potential PET-MAD, with every mass set to 25 u, under restraints that keep the channel whole, its back bonds free of anions, the anions apart and the film unpolarised. Then r²SCAN relaxed it for up to about eight steps at one k-point, with the channel's inner planes held, and lined up the two sides by the potentials at their atoms. The insulator's edges are medians over 6 cells of the glass alone, which PET-MAD quenched and r²SCAN relaxed. They are from PBE0 with 1/ε∞ of exact exchange, in one snapshot of PET-MAD's zero-point and 300 K vibrations. The channel's edges are HSE06's at r²SCAN's lattice, with the valence edge raised as spin–orbit coupling raises r²SCAN's. The code is our DFT code, but for the channel's lattice and spin–orbit shift and the glass's ε∞, which are VASP's.", "check_against_measurements": {"summary": "This method failed its check, against internal photoemission from one group on 12 channels and photoemission from seven groups on silicon. Between channels, a change in the insulator's conduction edge over the channel's valence edge was 0.68 eV off (root mean square), where 0.5 was allowed and predicting no change gives 0.70. A change of insulator was 0.69 eV off for electrons, against 0.64, and 0.87 for holes, against 0.92. Without silica, both were about twice as far off as predicting no change. Against internal photoemission, the conduction edges of insulators other than silica lay 0.5 eV too low on silicon, on average, and 0.5 eV too high on germanium. Barriers for holes were 0.7 eV too high on average, and Al₂O₃'s and HfO₂'s on silicon 0.9 to 2.3 eV too high. Nine of the alloy channels weren't compared, SiGe among them. The channel's gap, which the barrier for electrons subtracts, is unchecked, as are the density, the permittivity and the bonds.", "properties": {}}, "caveats": ["The potential feels no long-range field, and it sets where the ions near the interface end up, and so the interface's dipole. Melting eight pairs again in r²SCAN moved their mean barriers by up to 0.7 eV, and the standard errors leave that out.", "A stack has a gap if r²SCAN gives it over 0.3 eV at its one k-point. The others are averaged in, and the mean is unsound if they are the majority.", "By our own rule, a cell is partly crystallised if its cations' strongest Bragg peak is over half a perfect crystal's. Glassy ones have 0.15 to 0.4 of it, and some lie between.", "The hybrid's gaps of these glasses can miss those of real films by about 2 eV either way. Silica's is 9.9 eV against a measured 8.9 (Afanas'ev and Stesmans, 2000)."], "this_stack": {"electron_barrier_ev": 5.423, "hole_barrier_ev": 2.668, "r2scan_gap_at_one_k_point_ev": 0.013}, "mean_of_all_stacks": {"electron_barrier_ev": 4.495, "hole_barrier_ev": 3.595, "percent_with_a_gap": 70.0}, "partly_crystallised": false, "strongest_bragg_peak_of_the_cations": 0.21, "mean_atom_of_the_channel_faces": {"bonds_to_insulator_anions": 1.812, "bonds_to_insulator_cations": 0.0, "bonds_along_the_face": 0.25, "share_with_under_four_bonds": 0.0}, "largest_force_left_ev_angstrom": 0.057, "quench_ps": 13.8, "structure_from_learned_potential": {"lattice_angstrom": [[11.361, 0.0, 0.0], [0.0, 11.361, 0.0], [0.0, 0.0, 34.019]], "sites_fractional": [["Ge", 0.0485, 0.0206, 0.4233], ["Ge", 0.2408, 0.2468, 0.4201], ["Ge", 0.0082, 0.5074, 0.4073], ["Ge", 0.2202, 0.7133, 0.4143], ["Ge", 0.5064, 0.0008, 0.4115], ["Ge", 0.805, 0.3011, 0.4258], ["Ge", 0.5319, 0.5341, 0.4159], ["Ge", 0.7074, 0.6836, 0.4226], ["Ge", 0.132, 0.371, 0.3726], ["Ge", 0.3827, 0.1382, 0.3758], ["Ge", 0.1344, 0.8783, 0.3758], ["Ge", 0.3779, 0.6225, 0.374], ["Ge", 0.6417, 0.379, 0.3795], ["Ge", 0.8858, 0.1276, 0.3847], ["Ge", 0.6333, 0.8593, 0.3787], ["Ge", 0.8669, 0.631, 0.3745], ["Ge", 0.9987, 0.2458, 0.3353], ["Ge", 0.2579, 0.0059, 0.3346], ["Ge", 0.9994, 0.7576, 0.3351], ["Ge", 0.2539, 0.4985, 0.3329], ["Ge", 0.5089, 0.2599, 0.3355], ["Ge", 0.756, 0.0003, 0.339], ["Ge", 0.5014, 0.7518, 0.3339], ["Ge", 0.7515, 0.5012, 0.3331], ["Ge", 0.125, 0.125, 0.2922], ["Ge", 0.375, 0.375, 0.2922], ["Ge", 0.125, 0.625, 0.2922], ["Ge", 0.375, 0.875, 0.2922], ["Ge", 0.625, 0.125, 0.2922], ["Ge", 0.875, 0.375, 0.2922], ["Ge", 0.625, 0.625, 0.2922], ["Ge", 0.875, 0.875, 0.2922], ["Ge", 0.0, 0.0, 0.2505], ["Ge", 0.25, 0.25, 0.2505], ["Ge", 0.0, 0.5, 0.2505], ["Ge", 0.25, 0.75, 0.2505], ["Ge", 0.5, 0.0, 0.2505], ["Ge", 0.75, 0.25, 0.2505], ["Ge", 0.5, 0.5, 0.2505], ["Ge", 0.75, 0.75, 0.2505], ["Ge", 0.125, 0.375, 0.2087], ["Ge", 0.375, 0.125, 0.2087], ["Ge", 0.125, 0.875, 0.2087], ["Ge", 0.375, 0.625, 0.2087], ["Ge", 0.625, 0.375, 0.2087], ["Ge", 0.875, 0.125, 0.2087], ["Ge", 0.625, 0.875, 0.2087], ["Ge", 0.875, 0.625, 0.2087], ["Ge", 0.0, 0.25, 0.167], ["Ge", 0.25, 0.0, 0.167], ["Ge", 0.0, 0.75, 0.167], ["Ge", 0.25, 0.5, 0.167], ["Ge", 0.5, 0.25, 0.167], ["Ge", 0.75, 0.0, 0.167], ["Ge", 0.5, 0.75, 0.167], ["Ge", 0.75, 0.5, 0.167], ["Ge", 0.125, 0.125, 0.1252], ["Ge", 0.375, 0.375, 0.1252], ["Ge", 0.125, 0.625, 0.1252], ["Ge", 0.375, 0.875, 0.1252], ["Ge", 0.625, 0.125, 0.1252], ["Ge", 0.875, 0.375, 0.1252], ["Ge", 0.625, 0.625, 0.1252], ["Ge", 0.875, 0.875, 0.1252], ["Ge", 0.9953, 0.9988, 0.0836], ["Ge", 0.2524, 0.2501, 0.0822], ["Ge", 0.9943, 0.5029, 0.0853], ["Ge", 0.254, 0.7488, 0.0866], ["Ge", 0.4983, 0.0005, 0.0829], ["Ge", 0.7505, 0.2512, 0.083], ["Ge", 0.5016, 0.4974, 0.0823], ["Ge", 0.747, 0.756, 0.0819], ["Ge", 0.1174, 0.378, 0.0453], ["Ge", 0.3719, 0.1183, 0.0399], ["Ge", 0.1244, 0.8657, 0.0471], ["Ge", 0.3716, 0.6259, 0.0434], ["Ge", 0.6251, 0.3714, 0.0401], ["Ge", 0.8702, 0.1235, 0.0413], ["Ge", 0.6187, 0.8796, 0.039], ["Ge", 0.8781, 0.6315, 0.043], ["Ge", 0.0213, 0.2305, 0.0042], ["Ge", 0.2216, 0.0003, 0.0023], ["Ge", 0.0564, 0.6984, 0.0069], ["Ge", 0.2125, 0.5311, 0.007], ["Ge", 0.5148, 0.2267, 0.9993], ["Ge", 0.7281, 0.022, 0.9977], ["Ge", 0.4575, 0.78, 0.0007], ["Ge", 0.7465, 0.5134, 0.0033], ["Si", 0.6787, 0.6244, 0.6413], ["O", 0.2941, 0.3326, 0.4583], ["Si", 0.9925, 0.113, 0.5462], ["O", 0.5383, 0.861, 0.5749], ["O", 0.9736, 0.9039, 0.9082], ["Al", 0.0906, 0.588, 0.8164], ["O", 0.2471, 0.9119, 0.8341], ["O", 0.7375, 0.8762, 0.4983], ["Al", 0.9315, 0.7432, 0.7425], ["Si", 0.0114, 0.4087, 0.6965], ["O", 0.9503, 0.6866, 0.6156], ["Si", 0.0827, 0.8669, 0.9351], ["O", 0.5475, 0.5812, 0.6446], ["Al", 0.2308, 0.7884, 0.8623], ["Si", 0.6924, 0.6073, 0.7308], ["O", 0.3792, 0.738, 0.6387], ["O", 0.0252, 0.9234, 0.4619], ["O", 0.2852, 0.7509, 0.4592], ["Al", 0.3712, 0.8506, 0.9251], ["O", 0.145, 0.4498, 0.7058], ["O", 0.7577, 0.9776, 0.6117], ["O", 0.7399, 0.8687, 0.8941], ["O", 0.3645, 0.7644, 0.5262], ["O", 0.1152, 0.1866, 0.5469], ["O", 0.1377, 0.142, 0.4385], ["Si", 0.8336, 0.0916, 0.622], ["Si", 0.0974, 0.327, 0.8034], ["O", 0.578, 0.6706, 0.7471], ["O", 0.498, 0.9136, 0.5009], ["Si", 0.2669, 0.0879, 0.6533], ["O", 0.6484, 0.6438, 0.8998], ["O", 0.4648, 0.4933, 0.4596], ["O", 0.401, 0.7617, 0.7946], ["O", 0.1834, 0.8337, 0.7641], ["O", 0.2942, 0.9484, 0.651], ["O", 0.4868, 0.5088, 0.9349], ["O", 0.3702, 0.1464, 0.8659], ["O", 0.3396, 0.5225, 0.6671], ["Al", 0.8238, 0.222, 0.8105], ["O", 0.7194, 0.2959, 0.7807], ["Al", 0.6094, 0.9442, 0.611], ["O", 0.119, 0.2616, 0.7633], ["O", 0.5758, 0.7531, 0.8327], ["O", 0.1459, 0.6393, 0.6609], ["O", 0.9592, 0.7133, 0.6947], ["O", 0.8101, 0.7238, 0.833], ["O", 0.7622, 0.551, 0.61], ["Si", 0.0032, 0.637, 0.6578], ["Si", 0.864, 0.619, 0.808], ["Si", 0.929, 0.1604, 0.6969], ["O", 0.2738, 0.4751, 0.9636], ["O", 0.9301, 0.116, 0.5879], ["O", 0.0018, 0.0849, 0.7331], ["Al", 0.2875, 0.2672, 0.8661], ["O", 0.3909, 0.5457, 0.591], ["Si", 0.2173, 0.2003, 0.5796], ["O", 0.4918, 0.9659, 0.841], ["Si", 0.4448, 0.1667, 0.6001], ["Al", 0.2426, 0.6847, 0.5061], ["O", 0.953, 0.3166, 0.8155], ["O", 0.6493, 0.6104, 0.9783], ["Si", 0.402, 0.8601, 0.6639], ["O", 0.9056, 0.1757, 0.5139], ["O", 0.9159, 0.4113, 0.436], ["O", 0.7288, 0.3004, 0.5499], ["O", 0.752, 0.2811, 0.9376], ["Si", 0.4748, 0.0604, 0.8782], ["O", 0.3923, 0.1553, 0.6437], ["O", 0.9912, 0.6676, 0.7845], ["O", 0.7683, 0.6673, 0.4701], ["O", 0.3393, 0.8676, 0.9802], ["O", 0.0225, 0.9769, 0.5355], ["Si", 0.5727, 0.6208, 0.9372], ["O", 0.2595, 0.5373, 0.497], ["O", 0.8327, 0.084, 0.8976], ["Si", 0.9399, 0.0045, 0.7711], ["O", 0.38, 0.9398, 0.4318], ["Al", 0.5214, 0.6526, 0.7936], ["O", 0.86, 0.4503, 0.9761], ["O", 0.9171, 0.4208, 0.7323], ["O", 0.8933, 0.8858, 0.7525], ["O", 0.1146, 0.7655, 0.515], ["O", 0.387, 0.7819, 0.8754], ["O", 0.8453, 0.0837, 0.7935], ["O", 0.0108, 0.2706, 0.6836], ["Si", 0.2251, 0.5616, 0.6923], ["O", 0.9085, 0.0688, 0.6622], ["O", 0.152, 0.1471, 0.0095], ["O", 0.8074, 0.2087, 0.7144], ["O", 0.3294, 0.3741, 0.8982], ["O", 0.6127, 0.05, 0.4442], ["O", 0.8106, 0.9519, 0.9618], ["O", 0.4347, 0.9839, 0.9165], ["Si", 0.7322, 0.7409, 0.5106], ["Si", 0.4991, 0.8044, 0.5352], ["Si", 0.8223, 0.6771, 0.5945], ["O", 0.1778, 0.6622, 0.8473], ["Si", 0.7667, 0.2163, 0.5144], ["O", 0.1758, 0.129, 0.6188], ["O", 0.9653, 0.4981, 0.662], ["O", 0.1614, 0.2688, 0.8412], ["Al", 0.3091, 0.7684, 0.7457], ["O", 0.0471, 0.9829, 0.8016], ["O", 0.5314, 0.5072, 0.8071], ["Si", 0.4529, 0.8323, 0.8348], ["O", 0.8171, 0.7036, 0.5476], ["O", 0.6829, 0.104, 0.5185], ["Si", 0.4082, 0.6, 0.6341], ["O", 0.4834, 0.7372, 0.9491], ["O", 0.9569, 0.5482, 0.8401], ["O", 0.7543, 0.2099, 0.6266], ["O", 0.1259, 0.9765, 0.9619], ["O", 0.2664, 0.6294, 0.7313], ["Al", 0.7271, 0.1941, 0.895], ["O", 0.9859, 0.2698, 0.9564], ["O", 0.5034, 0.3022, 0.5943], ["O", 0.3453, 0.1374, 0.5675], ["O", 0.7274, 0.627, 0.6861], ["O", 0.7722, 0.2836, 0.8551], ["O", 0.2199, 0.1312, 0.6943], ["Si", 0.1838, 0.9464, 0.7928], ["O", 0.0364, 0.7516, 0.9592], ["Al", 0.3864, 0.4025, 0.574], ["O", 0.5683, 0.0981, 0.5941], ["O", 0.3912, 0.8363, 0.7104], ["O", 0.7762, 0.4977, 0.8158], ["O", 0.1077, 0.611, 0.4297], ["Al", 0.351, 0.8899, 0.4799], ["O", 0.7446, 0.2826, 0.4717], ["Si", 0.101, 0.9041, 0.5044], ["O", 0.2068, 0.8297, 0.9128], ["Al", 0.7011, 0.749, 0.866], ["O", 0.2469, 0.0555, 0.7722], ["Si", 0.3546, 0.4376, 0.4859], ["Al", 0.8776, 0.4146, 0.8514], ["O", 0.6784, 0.4641, 0.739], ["O", 0.4116, 0.3843, 0.5242], ["O", 0.8036, 0.6505, 0.7587], ["Al", 0.6538, 0.4332, 0.7921], ["O", 0.2555, 0.3338, 0.5877], ["O", 0.6124, 0.1162, 0.9811], ["Si", 0.3817, 0.4133, 0.9389], ["Si", 0.8364, 0.9528, 0.9127], ["Al", 0.7855, 0.3441, 0.7351], ["O", 0.528, 0.9148, 0.6528], ["O", 0.7174, 0.7496, 0.6198], ["Al", 0.6552, 0.2428, 0.5901], ["O", 0.4359, 0.2995, 0.9625], ["O", 0.1422, 0.4588, 0.799], ["O", 0.5906, 0.1346, 0.8869], ["O", 0.9134, 0.4145, 0.9011], ["Si", 0.8743, 0.3517, 0.9403], ["Al", 0.6364, 0.9886, 0.4912], ["O", 0.2295, 0.9613, 0.4982], ["O", 0.5951, 0.7061, 0.5206], ["Al", 0.1641, 0.1379, 0.7399]]}, "structure_after_r2scan": {"lattice_angstrom": [[11.361, 0.0, 0.0], [0.0, 11.361, 0.0], [0.0, 0.0, 34.019]], "sites_fractional": [["Ge", 0.0456, 0.0188, 0.4222], ["Ge", 0.2384, 0.2453, 0.4196], ["Ge", 0.0037, 0.5036, 0.407], ["Ge", 0.2163, 0.7105, 0.4141], ["Ge", 0.5012, 0.9946, 0.4116], ["Ge", 0.8003, 0.2992, 0.4248], ["Ge", 0.5275, 0.5334, 0.4167], ["Ge", 0.7027, 0.679, 0.4229], ["Ge", 0.1301, 0.3688, 0.3716], ["Ge", 0.3805, 0.1364, 0.3754], ["Ge", 0.1322, 0.876, 0.3752], ["Ge", 0.3759, 0.6211, 0.3739], ["Ge", 0.6365, 0.3788, 0.3795], ["Ge", 0.8827, 0.1259, 0.3839], ["Ge", 0.6336, 0.8562, 0.3778], ["Ge", 0.8633, 0.6309, 0.3741], ["Ge", 0.9964, 0.244, 0.335], ["Ge", 0.256, 0.0049, 0.3347], ["Ge", 0.9983, 0.7555, 0.335], ["Ge", 0.2528, 0.4978, 0.3329], ["Ge", 0.5081, 0.2576, 0.3354], ["Ge", 0.7541, 0.9985, 0.3387], ["Ge", 0.4993, 0.7503, 0.3338], ["Ge", 0.7488, 0.4995, 0.3332], ["Ge", 0.125, 0.125, 0.2922], ["Ge", 0.375, 0.375, 0.2922], ["Ge", 0.125, 0.625, 0.2922], ["Ge", 0.375, 0.875, 0.2922], ["Ge", 0.625, 0.125, 0.2922], ["Ge", 0.875, 0.375, 0.2922], ["Ge", 0.625, 0.625, 0.2922], ["Ge", 0.875, 0.875, 0.2922], ["Ge", 0.0, 0.0, 0.2505], ["Ge", 0.25, 0.25, 0.2505], ["Ge", 0.0, 0.5, 0.2505], ["Ge", 0.25, 0.75, 0.2505], ["Ge", 0.5, 0.0, 0.2505], ["Ge", 0.75, 0.25, 0.2505], ["Ge", 0.5, 0.5, 0.2505], ["Ge", 0.75, 0.75, 0.2505], ["Ge", 0.125, 0.375, 0.2087], ["Ge", 0.375, 0.125, 0.2087], ["Ge", 0.125, 0.875, 0.2087], ["Ge", 0.375, 0.625, 0.2087], ["Ge", 0.625, 0.375, 0.2087], ["Ge", 0.875, 0.125, 0.2087], ["Ge", 0.625, 0.875, 0.2087], ["Ge", 0.875, 0.625, 0.2087], ["Ge", 0.0, 0.25, 0.167], ["Ge", 0.25, 0.0, 0.167], ["Ge", 0.0, 0.75, 0.167], ["Ge", 0.25, 0.5, 0.167], ["Ge", 0.5, 0.25, 0.167], ["Ge", 0.75, 0.0, 0.167], ["Ge", 0.5, 0.75, 0.167], ["Ge", 0.75, 0.5, 0.167], ["Ge", 0.125, 0.125, 0.1252], ["Ge", 0.375, 0.375, 0.1252], ["Ge", 0.125, 0.625, 0.1252], ["Ge", 0.375, 0.875, 0.1252], ["Ge", 0.625, 0.125, 0.1252], ["Ge", 0.875, 0.375, 0.1252], ["Ge", 0.625, 0.625, 0.1252], ["Ge", 0.875, 0.875, 0.1252], ["Ge", 0.9943, 0.9999, 0.0834], ["Ge", 0.2515, 0.2503, 0.0825], ["Ge", 0.9937, 0.5027, 0.0852], ["Ge", 0.2537, 0.7497, 0.0863], ["Ge", 0.4985, 0.0006, 0.0826], ["Ge", 0.7496, 0.2519, 0.083], ["Ge", 0.5006, 0.4988, 0.0824], ["Ge", 0.7464, 0.7562, 0.0818], ["Ge", 0.1188, 0.3793, 0.0446], ["Ge", 0.3702, 0.1188, 0.04], ["Ge", 0.1216, 0.8649, 0.0468], ["Ge", 0.3705, 0.6259, 0.0424], ["Ge", 0.6237, 0.3726, 0.04], ["Ge", 0.8709, 0.1261, 0.0405], ["Ge", 0.6197, 0.8808, 0.0375], ["Ge", 0.8765, 0.6313, 0.0426], ["Ge", 0.0233, 0.2324, 0.003], ["Ge", 0.2177, 0.9999, 0.0016], ["Ge", 0.0531, 0.6983, 0.0063], ["Ge", 0.2111, 0.5329, 0.0062], ["Ge", 0.5116, 0.2287, 0.9995], ["Ge", 0.7266, 0.0276, 0.9967], ["Ge", 0.4556, 0.7817, 0.0001], ["Ge", 0.7444, 0.5132, 0.003], ["Si", 0.6714, 0.6214, 0.6406], ["O", 0.2904, 0.3322, 0.4575], ["Si", 0.984, 0.1108, 0.5439], ["O", 0.5338, 0.8571, 0.5739], ["O", 0.9703, 0.903, 0.9068], ["Al", 0.0826, 0.589, 0.8146], ["O", 0.2219, 0.9157, 0.8361], ["O", 0.7331, 0.8679, 0.4984], ["Al", 0.917, 0.7415, 0.7414], ["Si", 0.0054, 0.4086, 0.6963], ["O", 0.9462, 0.6825, 0.6147], ["Si", 0.077, 0.8642, 0.9346], ["O", 0.5399, 0.5776, 0.6413], ["Al", 0.2233, 0.7874, 0.8621], ["Si", 0.6812, 0.6065, 0.7306], ["O", 0.3718, 0.7349, 0.6379], ["O", 0.0225, 0.9174, 0.4597], ["O", 0.281, 0.7437, 0.4592], ["Al", 0.3651, 0.8496, 0.9246], ["O", 0.1385, 0.451, 0.7063], ["O", 0.7479, 0.9751, 0.6116], ["O", 0.7359, 0.866, 0.8946], ["O", 0.3591, 0.7612, 0.5257], ["O", 0.1062, 0.1844, 0.5456], ["O", 0.1354, 0.1395, 0.4366], ["Si", 0.8251, 0.0893, 0.6202], ["Si", 0.09, 0.3271, 0.803], ["O", 0.5661, 0.6694, 0.7468], ["O", 0.4944, 0.906, 0.4997], ["Si", 0.256, 0.0831, 0.6522], ["O", 0.6457, 0.6407, 0.8999], ["O", 0.4582, 0.4943, 0.4599], ["O", 0.3964, 0.7635, 0.7946], ["O", 0.1792, 0.8369, 0.7636], ["O", 0.2833, 0.9436, 0.6486], ["O", 0.4827, 0.5078, 0.935], ["O", 0.3678, 0.1481, 0.8623], ["O", 0.333, 0.5215, 0.6674], ["Al", 0.8148, 0.2208, 0.8098], ["O", 0.7136, 0.2956, 0.7793], ["Al", 0.5999, 0.9427, 0.6102], ["O", 0.1127, 0.2609, 0.7627], ["O", 0.5721, 0.7472, 0.833], ["O", 0.1404, 0.6403, 0.6615], ["O", 0.9493, 0.7087, 0.694], ["O", 0.8056, 0.724, 0.8326], ["O", 0.7572, 0.5454, 0.6106], ["Si", 0.9974, 0.6346, 0.6574], ["Si", 0.8561, 0.6178, 0.8073], ["Si", 0.9189, 0.1628, 0.6949], ["O", 0.2675, 0.477, 0.962], ["O", 0.918, 0.111, 0.5849], ["O", 0.9878, 0.0861, 0.7317], ["Al", 0.2834, 0.267, 0.8655], ["O", 0.3761, 0.5428, 0.5905], ["Si", 0.2068, 0.1975, 0.5788], ["O", 0.4864, 0.964, 0.8399], ["Si", 0.4341, 0.1628, 0.5992], ["Al", 0.2361, 0.6804, 0.5068], ["O", 0.9461, 0.3138, 0.8147], ["O", 0.6447, 0.6102, 0.9784], ["Si", 0.3914, 0.8575, 0.6626], ["O", 0.8984, 0.174, 0.5113], ["O", 0.9117, 0.4069, 0.4352], ["O", 0.7173, 0.2974, 0.5475], ["O", 0.7506, 0.2745, 0.9365], ["Si", 0.4685, 0.0599, 0.8769], ["O", 0.3812, 0.1508, 0.6426], ["O", 0.9823, 0.6682, 0.7828], ["O", 0.7639, 0.6605, 0.47], ["O", 0.3378, 0.8707, 0.9797], ["O", 0.0154, 0.9758, 0.5326], ["Si", 0.5684, 0.6199, 0.9373], ["O", 0.2524, 0.5332, 0.4972], ["O", 0.8293, 0.0817, 0.8921], ["Si", 0.9229, 0.003, 0.7686], ["O", 0.3773, 0.9274, 0.4307], ["Al", 0.5138, 0.6491, 0.7938], ["O", 0.8538, 0.4491, 0.9743], ["O", 0.9096, 0.4203, 0.7314], ["O", 0.8778, 0.8856, 0.7488], ["O", 0.1085, 0.763, 0.5137], ["O", 0.3798, 0.7827, 0.8742], ["O", 0.83, 0.0839, 0.7908], ["O", 0.0079, 0.2697, 0.6834], ["Si", 0.2188, 0.5622, 0.6928], ["O", 0.9032, 0.0714, 0.6598], ["O", 0.154, 0.1482, 0.0055], ["O", 0.7964, 0.2139, 0.71], ["O", 0.3264, 0.3722, 0.8976], ["O", 0.6115, 0.0387, 0.4433], ["O", 0.8099, 0.9642, 0.9596], ["O", 0.4238, 0.9847, 0.9147], ["Si", 0.7275, 0.7327, 0.5109], ["Si", 0.4947, 0.7986, 0.5347], ["Si", 0.8172, 0.6704, 0.5946], ["O", 0.1741, 0.6624, 0.8442], ["Si", 0.759, 0.2124, 0.5128], ["O", 0.1653, 0.1254, 0.6178], ["O", 0.9622, 0.495, 0.6607], ["O", 0.1574, 0.272, 0.8405], ["Al", 0.3057, 0.7694, 0.7468], ["O", 0.028, 0.9772, 0.7994], ["O", 0.5219, 0.5036, 0.8062], ["Si", 0.453, 0.829, 0.835], ["O", 0.812, 0.6937, 0.5474], ["O", 0.6772, 0.0988, 0.5173], ["Si", 0.4, 0.5967, 0.6333], ["O", 0.4793, 0.7374, 0.9482], ["O", 0.9508, 0.5467, 0.8386], ["O", 0.7445, 0.2069, 0.6236], ["O", 0.1205, 0.972, 0.9619], ["O", 0.2631, 0.6307, 0.7315], ["Al", 0.7225, 0.1915, 0.8935], ["O", 0.9828, 0.2692, 0.9554], ["O", 0.4927, 0.2979, 0.5933], ["O", 0.3344, 0.1337, 0.5666], ["O", 0.7148, 0.6275, 0.6857], ["O", 0.7628, 0.2847, 0.8539], ["O", 0.2108, 0.121, 0.694], ["Si", 0.1664, 0.9456, 0.794], ["O", 0.027, 0.751, 0.9589], ["Al", 0.3765, 0.399, 0.5737], ["O", 0.5572, 0.0944, 0.5923], ["O", 0.3802, 0.8367, 0.7093], ["O", 0.7676, 0.4975, 0.8152], ["O", 0.1049, 0.6069, 0.4282], ["Al", 0.3466, 0.8821, 0.4797], ["O", 0.7347, 0.2767, 0.4696], ["Si", 0.0962, 0.9011, 0.5029], ["O", 0.2016, 0.8231, 0.9132], ["Al", 0.6986, 0.7461, 0.8665], ["O", 0.2272, 0.0557, 0.7726], ["Si", 0.3493, 0.4356, 0.4861], ["Al", 0.8703, 0.4135, 0.8504], ["O", 0.6697, 0.4637, 0.7384], ["O", 0.4064, 0.3801, 0.524], ["O", 0.7923, 0.6503, 0.7581], ["Al", 0.6453, 0.4304, 0.7919], ["O", 0.2447, 0.3311, 0.5865], ["O", 0.6079, 0.1184, 0.9805], ["Si", 0.3767, 0.4132, 0.9388], ["Si", 0.8335, 0.9541, 0.9108], ["Al", 0.7767, 0.3449, 0.7339], ["O", 0.5168, 0.9135, 0.6516], ["O", 0.7116, 0.7452, 0.6184], ["Al", 0.6437, 0.2379, 0.5874], ["O", 0.4284, 0.2998, 0.9631], ["O", 0.1335, 0.4589, 0.7969], ["O", 0.5862, 0.1303, 0.8862], ["O", 0.9083, 0.412, 0.8998], ["Si", 0.8703, 0.3495, 0.9392], ["Al", 0.6333, 0.9807, 0.491], ["O", 0.2246, 0.9575, 0.4958], ["O", 0.5893, 0.6992, 0.5202], ["Al", 0.1476, 0.1359, 0.7383]]}, "definitions": "The barrier for holes is the channel's valence edge less the insulator's, and that for electrons is the insulator's conduction edge less the channel's. By our own rule, the glass's valence edge passes over one filled level for every 20 anions, which in oxides usually puts it 0.2 to 0.7 eV under the highest, and with nitrogen can put it further. Its conduction edge passes over up to as many empty levels that are spread over fewer than ten atoms.", "run_times": ["r²SCAN and HSE06 on the channel's crystal in our DFT code (8 atoms): 44 s on 16 vCPUs (Intel Xeon).", "melt, quench and vibrations of the glass with PET-MAD, 6 runs (112 atoms): 2,626 to 3,510 s each on 4 vCPUs (AMD EPYC).", "r²SCAN relaxation of the glass in our DFT code, 6 runs (112 atoms): 91 to 248 s each on 16 vCPUs (AMD EPYC, Intel Xeon).", "levels of the glass in our DFT code, once with HSE06 and twice with dielectric-dependent PBE0, 6 runs (112 atoms): 170 to 353 s each on 16 vCPUs (AMD EPYC, Intel Xeon).", "melt and quench of the insulator on the channel with PET-MAD, 10 runs (244 atoms): 674 to 1,602 s each on 16 vCPUs (AMD EPYC, Intel Xeon).", "r²SCAN relaxation of the stack in our DFT code, 10 runs (244 atoms): 196 to 440 s each on 16 vCPUs (AMD EPYC, Intel Xeon)."]}